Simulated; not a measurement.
{"formula": "SrZr(PO4)2", "space_group": "P-1", "property": "point defect", "of": {"defect": "interstitial Zr"}, "method": {"name": "HSE06 supercell at one k-point, with the atoms held where r²SCAN left them after a search in PBEsol, and corrected for its size", "program": "VASP 6.6.1, with our DFT code for the band gap and the permittivities, and pydefect 0.10.1 for the correction"}, "notes": ["Charges from +4 to −2 were calculated, in a supercell of 96 atoms whose images lie 10.8 Å apart. There, at one mean-value k-point, away from Γ, VASP relaxed 18 defect structures with PBEsol, and then, with r²SCAN, the best at each charge that the defect held. A relaxation stops, often at its first step in the second functional, once it is predicted to gain under 4 meV more in the first or 8 meV in the second, and that gain is counted. One that runs out of steps may have up to 50 meV left. The size correction (after Kumagai and Oba) uses a static permittivity of 8.6 to 11.8 by axis.", "Where Zr has a partly filled d or f shell, its levels are less sure, since its structures and spins come from semilocal functionals, and a hybrid too can misplace such a shell.", "Each charge's spin was chosen at a k-point that splits degenerate levels, and in PBEsol unless another came close there, so a higher one may be the true one. Only its likeliest places were calculated, so a lower one may have been missed. Only the nearest neighbours are listed, so longer bonds may be left out.", "The remaining notes are on the crystal's structure and ground state.", "The gap in r²SCAN is typically 20 to 30% too narrow, by our tests."], "caution": "Some of these results are doubtful; see the notes after them.", "structure": {"cell": {"a": 5.143, "b": 7.753, "c": 7.911, "alpha": 92.6, "beta": 95.97, "gamma": 90.35}, "sites": [["Sr", "2i", 0.1988, 0.0241, 0.2705], ["Zr", "2i", 0.1614, 0.5268, 0.2224], ["P", "2i", 0.2847, 0.2492, 0.872], ["P", "2i", 0.2995, 0.7098, 0.6251], ["O", "2i", 0.0617, 0.6858, 0.7281], ["O", "2i", 0.0878, 0.2574, 0.7091], ["O", "2i", 0.192, 0.4175, 0.9663], ["O", "2i", 0.2387, 0.0872, 0.961], ["O", "2i", 0.2697, 0.5803, 0.4732], ["O", "2i", 0.3105, 0.8971, 0.5778], ["O", "2i", 0.4301, 0.7266, 0.1679], ["O", "2i", 0.4518, 0.3335, 0.2594]], "relaxed_in": "r²SCAN", "starting_structure": "a calculated one from the Materials Project"}, "values": {"host_band_gap_eV": 6.1, "stable_charges": null, "transition_levels": [{"charges": "+4/+3", "above_valence_band_eV": 3.08, "below_conduction_band_eV": 3.02}, {"charges": "+3/+2", "above_valence_band_eV": 3.92, "below_conduction_band_eV": 2.18}, {"charges": "+2/+1", "above_valence_band_eV": 4.23, "below_conduction_band_eV": 1.87}, {"charges": "+1/-1", "above_valence_band_eV": null, "below_conduction_band_eV": null}]}, "ground_state": {"method": "r²SCAN", "program": "our DFT code", "energy_above_hull_meV_per_atom": 5, "magnetic_order": "none"}, "notes_on_the_results": {"notes": ["VASP then ran HSE06 on seven of the defect's structures and on the perfect cell, with the atoms held. Those are the states that were stable in r²SCAN or might become so, with any other spin that lay lowest in PBEsol but that neither of the two could hold, and the hybrid hasn't tested any other charge. The valence-band top is the perfect cell's highest level, moved by r²SCAN's step from its k-point to the true top, and the gap of 6.1 eV is HSE06's by our DFT code.", "The study in r²SCAN has these doubts. The closed shell at a charge of 0 came out unstable beside a stable open one, from whose structure it wasn't started. So a lower form or spin of it may have been missed, and its energy and levels aren't settled. The hybrid ran only on its structures, so a level beside a charge of 0 isn't settled here either.", "As the Fermi level rises through the gap, the defect's charge seems to go from +4 to +3, then +2, then +1, then −1. (+4/+3) lies 3.08 eV above the valence-band top and 3.02 eV below the conduction-band bottom. (+3/+2) lies 3.92 eV above the valence-band top and 2.18 eV below the conduction-band bottom. (+2/+1) lies 4.23 eV above the valence-band top and 1.87 eV below the conduction-band bottom. (+1/−1) isn't settled, and came out 5.43 eV above the valence-band top and 0.67 eV below the conduction-band bottom. It takes more than one electron at once (negative U), and there the charge 0 lies 0.24 eV higher.", "Counting from the valence-band top, the study from r²SCAN's energies, in the same gap, has (+4/+3) at 3.07 eV; (+3/+2) at 3.78 eV; (+2/+1) at 4.17 eV; (+1/−1) at 5.37 eV; (−1/−2) at 6.04 eV. Not all of that study's levels are settled.", "At a charge of +4, it has 6 O at 1.96 to 2.22 Å, and 2 O atoms have moved 0.7 Å towards it. At a charge of +3, with one unpaired electron and 82% of the atoms' spin on one Zr, it has 7 O at 2.06 to 2.50 Å. At a charge of +2, it has 6 O at 2.02 to 2.24 Å, and one P atom has moved 1.4 Å off its site. At a charge of +1, with one unpaired electron and 90% of the atoms' spin on two Zr, it has 6 O at 2.07 to 2.25 Å, and one P atom has moved 1.4 Å off its site. At a charge of −1, with one unpaired electron and 83% of the atoms' spin on two Zr, it has 5 O at 2.15 to 2.55 Å.", "HSE06 often makes so wide a gap too narrow, by a few tenths of an eV or, in the widest, by over 2 eV, so levels may lie further from one edge or both than is given, and one just inside the true gap may be missed."], "on_the_method": {"known_error": "This sort of defect wasn't checked systematically, but donors' levels deeper than 0.1 eV were 0.3 eV from measured ones on average, and anion vacancies' 0.5 eV."}}, "run_times": {"this_property": ["Our DFT code, r²SCAN single point (24 atoms, 36 k-points): 18 s on 4 vCPUs (Intel Xeon).", "Our DFT code, HSE06 single point with band energies (24 atoms, 16 k-points, bands at 2 k-points): 95 s on 16 vCPUs (AMD EPYC).", "Our DFT code, r²SCAN single point with band energies (24 atoms, 64 k-points, bands at 4 k-points): 11 s on 16 vCPUs (AMD EPYC).", "Our DFT code, r²SCAN DFPT Γ-point phonons, permittivity and Born charges with their ground state (24 atoms, 36 k-points, further k-points of its own for the field's response): 63 s on 16 vCPUs (AMD EPYC).", "pydefect, finite-size charge corrections, 28 runs: 2 to 3 s each on 4 vCPUs (AMD EPYC), summing to 72 s.", "Its runs, timed or not, include those on the perfect crystal, and the semilocal search for the defect's structures."]}}